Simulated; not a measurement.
{"property": "XPS core-level shifts at a defect", "host": "silicon", "formula": "Si", "space_group": "Fd-3m", "defect": "C on a site of Si next to an interstitial Ni", "symbol": "C_Si–Ni_i(0)", "charge": 0, "series": ["Core-level shifts of C in silicon", "Core-level shifts of Ni in silicon", "Core-level shifts of the host's atoms around a guest on a site of Si next to an interstitial Ni in silicon"], "method": "Every value is calculated by DFT, and not measured, in the plane-wave PAW program VASP 6.6.1. The cell has 216 sites, on a lattice from r²SCAN in our DFT code, with one mean-value k-point, a cutoff of 410 eV, a finer grid for the density than usual and the PAW files C, Ni and Si_GW. The start is the lowest state of this charge in an earlier search of many sites, shapes and spins, in r²SCAN and HSE06. Its relaxation is in the meta-GGA r²SCAN, as a closed shell. That state's bonds, charges and core levels are used to choose at most three atoms, within 5.5 Å of the defect. On that structure, r²SCAN, the screened hybrid HSE06 and the GGA PBEsol give each one's binding energy as the difference of two total energies (ΔSCF), without and with a whole core hole. Its electron leaves the cell, the valence electrons relax, and the atoms and the other core electrons are held. The hole has no spin, and there is no spin–orbit coupling. Such an energy holds a constant of the PAW file, so only its shift is given, from a reference in the same supercell. Our own code aligns each cell with the perfect one by its far atoms' core levels, and takes out the potential of a charged defect's images, as Kumagai and Oba's point charges (Phys. Rev. B 89, 195205) in the crystal's calculated static permittivity. The warm-ups start from neutral atoms' density, which in a charged cell draws a harmless warning from VASP's mixer (BRMIX).", "definitions": "A positive shift is to a higher binding energy. It's that between two peaks of one sample, with one Fermi level, in the limit of few defects. A defect that moves the Fermi level also moves all the peaks together, which isn't counted. A charged defect's own potential is counted, with no screening by free carriers or by a nearby defect of the other sign. The initial-state part is from the Kohn–Sham core level in the ground state, and the screening part is the rest, which is negative where the electrons screen the hole better than at the reference. The final state is the one that an SCF with a closed shell reached, and there are no satellites, widths or intensities. Few atoms lie beside a dilute defect, so a shift doesn't show that its peak could be seen. A small v is a vacancy.", "lab_check": "This method missed its lab check, whose mark was a mean miss of 25%. On 36 shifts of a host's atom with one or two known bonds changed, r²SCAN's mean miss was 0.63 eV, or 56% of the measured shifts' mean size (59% in HSE06 and 52% in PBEsol). Of the 34 that were measured at 0.3 eV or more, it gave 33 the right sign and 1 almost no shift, but it gave the smaller shift of Si–H in silicon the wrong sign. All are lines of O, C, Si, Ge or As, so no metal's line was checked, and none was measured at a lone defect in a bulk crystal. They are of the same bond at a surface, at an interface or in a film, where its strain, screening and charge differ. Our shift was too large in 13 of the 14 where our defect was charged (mostly O–H), and too small in 15 of the 22 where it was neutral. On 6 shifts between two forms of a guest, mostly in heavily doped or implanted samples, r²SCAN's mean miss was 2.55 eV (89%), with every sign right. Most of that miss is from two shifts in SiO₂ between forms of opposite charge, which it made about 2.5 times too large.", "known_error": "In our tests in r²SCAN, a cell about twice as large moved 35 shifts at 16 charged defects by a mean 0.02 eV (1.5% of their mean size) and at most 0.08, and 12 shifts at 6 neutral ones by a mean 0.04 eV (6%) and at most 0.15, at a deep defect in silicon. A cutoff of 600 eV with harder PAW files for the light elements moved 20 shifts by a mean 0.01 eV (0.7%). Like atoms' core levels in the perfect cells differ by up to 0.04 eV, and mostly by under 0.01, so a shift of under 0.1 eV means little. Searching 61 defects again, with three times the random moves, found a lower state at 7 of their 183 stable charges (4%).", "notes": ["With one k-point, atoms that should be alike beside a deep defect in silicon can differ in their places and shifts, and the most shifted of them is the one given. ", "In our tests on a few gas molecules, the frozen core of this PAW file for Si made Si 2p shifts about 10% larger than all-electron ΔSCF's in PySCF with bonds to F or Cl, and about 20% with bonds to O."], "lines": [{"line": "C 1s", "atom": "C1", "which": "the defect's own C", "neighbours_in_r²SCAN": "4 Si at 2.00 to 2.02 Å", "against": "the line of C_Si(0) in the same crystal", "shift_eV": {"r²SCAN": -0.14, "HSE06": -0.13, "PBEsol": -0.13}, "agreement_between_methods": "The three methods agree on the sign. They span 0.01 eV, or 8% of their mean size.", "parts_in_r²SCAN_eV": {"initial_state": -0.14, "screening": 0.0}, "alignment_and_images_included_in_r²SCAN_eV": 0.03, "reference_sites_in_r²SCAN": [{"neighbours": "4 Si at 2.02 Å"}]}, {"line": "Ni 2p", "atom": "Ni2", "which": "the defect's own Ni", "neighbours_in_r²SCAN": "7 Si at 2.26 to 2.92 Å", "against": "the line of Ni_i(0) in the same crystal", "shift_eV": {"r²SCAN": 0.14, "HSE06": 0.12, "PBEsol": 0.13}, "agreement_between_methods": "The three methods agree on the sign. They span 0.02 eV, or 15% of their mean size.", "parts_in_r²SCAN_eV": {"initial_state": 0.2, "screening": -0.06}, "alignment_and_images_included_in_r²SCAN_eV": -0.03, "reference_sites_in_r²SCAN": [{"neighbours": "6 Si at 2.29 to 2.35 Å"}]}, {"line": "Si 2p", "atom": "Si4", "which": "the Si whose bonds the defect changes most, or one of several such, which is on or near a site of its own, 2.0 Å from the nearest part of the defect", "neighbours_in_r²SCAN": "1 C at 2.00 Å, 1 Ni at 2.26 Å and 3 Si at 2.39 to 2.49 Å", "against": "the line of Si in the perfect crystal", "shift_eV": {"r²SCAN": 0.63, "HSE06": 0.64, "PBEsol": 0.57}, "agreement_between_methods": "The three methods agree on the sign. They span 0.07 eV, or 11% of their mean size.", "parts_in_r²SCAN_eV": {"initial_state": 0.66, "screening": -0.03}, "alignment_and_images_included_in_r²SCAN_eV": 0.0, "reference_sites_in_r²SCAN": [{"neighbours": "4 Si at 2.36 Å"}]}], "structure_in_r²SCAN": {"shape": "One C lies on a 4-fold site of Si, with 4 Si at 2.00 to 2.02 Å. One Ni lies between the sites, with 7 Si at 2.26 to 2.92 Å. Those two atoms are 3.23 Å apart.", "largest_force_eV_per_Å": 0.01, "triplet_above_the_closed_shell_at_this_structure_and_k_point_eV": 0.94, "nearest_and_most_shifted_atoms": {"columns": "atom, x, y and z (Å from the defect's middle), and initial-state shift (eV; C 1s, Ni 2p and Si 2p) from its own site in the perfect crystal, or for one of the defect's own atoms from its reference", "rows": ["C1 0.209 -0.209 1.590 -0.14", "Ni2 -0.209 0.210 -1.589 +0.20", "Si3 1.375 0.960 2.717 +0.59", "Si4 -0.940 0.935 0.418 +0.66", "Si5 -0.963 -1.377 2.716 +0.58", "Si6 1.332 -1.335 0.345 +0.74", "Si7 1.622 1.201 -2.597 +0.03", "Si8 -1.204 -1.624 -2.595 +0.04", "Si9 0.207 2.482 -1.163 +0.09", "Si10 -2.484 -0.209 -1.161 +0.08", "Si11 0.196 -0.196 -3.945 +0.07", "Si12 2.855 -0.179 -1.143 +0.11", "Si13 0.175 -2.856 -1.142 +0.11", "Si14 2.862 -0.212 4.179 +0.01", "Si15 0.210 -2.863 4.179 +0.01", "Si16 0.190 2.455 4.171 +0.03", "Si17 -2.448 2.446 1.499 +0.16"]}, "references": {"C_Si(0)": "One C lies on a 4-fold site of Si, with 4 Si at 2.02 Å.", "Ni_i(0)": "One Ni lies between the sites, with 6 Si at 2.29 to 2.35 Å."}, "primitive_cell_Å": ["0.0000 2.7221 -2.7221", "-2.7221 -2.7221 0.0000", "0.0000 2.7221 2.7221"], "supercell_matrix": [[-3, -6, -3], [-3, 0, 3], [-3, 0, -3]], "nearest_image_Å": 16.3}, "run_times": ["r²SCAN relaxation in VASP, with core levels and a triplet's single point, 3 runs (216 to 217 atoms): 1,596 to 3,861 s each on 16 vCPUs (AMD EPYC).", "r²SCAN relaxation of the perfect cell in VASP, with core levels (216 atoms): 643 s on 16 vCPUs (AMD EPYC).", "r²SCAN single point in VASP, and its Bader charges in critic2 (216 atoms): 1,472 s on 16 vCPUs (AMD EPYC).", "r²SCAN single points without a core hole and with each, in VASP, from a semilocal warm-up, 4 runs (216 to 217 atoms): 660 to 2,944 s each on 16 vCPUs (AMD EPYC, Intel Xeon).", "HSE06 single point without a core hole, in VASP, from a semilocal warm-up, 4 runs (216 to 217 atoms): 1,165 to 3,213 s each on 16 vCPUs (AMD EPYC, Intel Xeon).", "HSE06 single point with a core hole, in VASP, from a semilocal warm-up, 6 runs (216 to 217 atoms): 1,392 to 3,244 s each on 16 vCPUs (AMD EPYC).", "PBEsol single points without a core hole and with each, in VASP, from a semilocal warm-up, 4 runs (216 to 217 atoms): 422 to 2,911 s each on 16 vCPUs (AMD EPYC).", "PBEsol single point without a core hole, in VASP, from a semilocal warm-up (216 atoms): 143 s on 16 vCPUs (Intel Xeon)."]}